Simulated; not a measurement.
{"formula": "MnFe3Co4", "space_group": "Im-3m", "property": "electric field gradients and quadrupole couplings", "method": {"name": "r²SCAN", "program": "dft", "known_error": "In our tests on 74 crystals, none a known magnet or with a U, 83 quadrupole couplings lay typically 10% from the measured ones, but small ones can be far off, and in four salts with nearly degenerate d orbitals Fe's Mössbauer splittings were mostly 1.6 to 3 times too large."}, "notes": ["The gradients are for atoms at rest. Vzz is the tensor's principal value of largest size. A coupling is the size of eQVzz/h, for the isotope's tabulated quadrupole moment Q (Stone, IAEA, INDC(NDS)-0833, 2021).", "The gradients are those of the magnetic state, whose order, uneven filling of the orbitals or slight distortion can give a site a gradient or an asymmetry that the structure's symmetry forbids. Where it makes a site's atoms differ, the largest is given. An NQR line leaves out the hyperfine field of that order, which would split it.", "The remaining notes are on the crystal's structure and ground state.", "r²SCAN can give a metal moments that are too large, or that the real one lacks, and can choose the wrong order."], "caution": "Some of these results are doubtful; see the notes after them.", "values": {"sites": {"Mn": {"Vzz_1e21_V_per_m2": 0.0}, "Fe": {"Vzz_1e21_V_per_m2": -0.93, "asymmetry": 0.0}, "Co": {"Vzz_1e21_V_per_m2": -1.42, "asymmetry": 0.0, "Vzz_axis": "along ⟨111⟩ (towards a neighbouring Mn)", "isotope": "59Co", "quadrupole_coupling_size_MHz": 14.4, "highest_NQR_line_MHz": 3.09}}}, "structure": {"cell": {"a": 5.688}, "sites": [["Mn", "2a", 0, 0, 0], ["Fe", "6b", 0, 0.5, 0.5], ["Co", "8c", 0.25, 0.25, 0.25]], "relaxed_in": "r²SCAN", "starting_structure": "a calculated one, made by putting other elements into a structure from the Materials Project or the Crystallography Open Database and relaxing it with the learned potential PET-OMat"}, "ground_state": {"method": "r²SCAN", "program": "dft", "energy_above_hull_meV_per_atom": 0, "magnetic_order": "ferromagnetic"}, "notes_on_the_results": {"notes": ["Among the atoms of Co, Vzz lies along 4 different directions.", "By Löwdin's projections, Co's d orbitals hold 7.81 electrons, and dxy + dx²−y² − (dxz + dyz)/2 − dz² is −0.06, with z along the axis of Vzz. These counts move charge from anions to cations, so they compare only between sites with like neighbours, and to about 0.03 electron. A positive imbalance makes Vzz more positive, but uneven p orbitals, which aren't counted, often outweigh it.", "At Fe, a coarser mesh of k-points may change the gradient by up to a quarter, or by 0.04 × 10²¹ V/m² where it is small."]}, "run_times": {"this_property": ["r²SCAN single point with electric field gradients (8 atoms, 17×17×17 k-mesh, spin-polarised): 26 s on 16 vCPUs (AMD EPYC).", "r²SCAN single point with electric field gradients (8 atoms, 13×13×13 k-mesh, spin-polarised): 43 s on 4 vCPUs (AMD EPYC).", "r²SCAN single point (8 atoms, 10×10×10 k-mesh, spin-polarised): 30 s on 4 vCPUs (AMD EPYC).", "Together these used 12 vCPU-minutes."]}}